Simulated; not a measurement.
{"formula": "Mg2TeSe", "space_group": "I-42d", "property": "point defect", "of": {"defect": "Br on Se's site"}, "method": {"name": "r²SCAN+rVV10 supercell at one k-point, searched from several starting structures in PBEsol, corrected for its size, and set against HSE06's band edges", "program": "VASP 6.6.1, with our DFT code for the band edges and the permittivity, and pydefect 0.10.1 for the correction", "known_error": "Twenty donors' levels were 0.15 eV from measured ones on average, but the seven deeper than 0.1 eV were 0.4 off and the worst 1.4; formation energies were 0.5 eV off for Schottky and Frenkel pairs, nearly all in halides, and a like calculation of neutral oxygen vacancies was 0.8 eV off."}, "notes": ["Charges from +1 to −1 were calculated, in a supercell of 48 atoms whose images lie 11.6 Å apart. There, at one mean-value k-point, away from Γ, VASP relaxed eight defect structures with PBEsol, and then, with r²SCAN+rVV10, the best at each charge that the defect held. A relaxation stops, often at its first step in the second functional, once it is predicted to gain under 4 meV more in the first or 8 meV in the second, and that gain is counted. One that runs out of steps may have up to 50 meV left. The size correction (after Kumagai and Oba) uses a static permittivity of 7.0 to 7.1 by axis.", "The remaining notes are on the crystal's structure and ground state.", "The gap in r²SCAN+rVV10 is typically 20 to 30% too narrow, by our tests.", "With spin–orbit coupling a gap in r²SCAN+rVV10 is usually too narrow, so it needn't be nearer the real one than the gap without."], "caution": "Some of these results are doubtful; see the notes after them.", "values": {"host_band_gap_eV": 3.27, "stable_charges": [1, 0], "transition_levels": [{"charges": "+1/0", "above_valence_band_eV": 3.14, "below_conduction_band_eV": 0.13}], "formation_energy_with_fermi_level_at_valence_band_top_eV": {"+1": -1.64, "0": 1.51, "-1": 4.81}, "formation_energy_with_fermi_level_in_mid_gap_eV": 0.0, "growth_for_these_energies": {"favours_the_defect": "most", "chemical_potentials_from_elements_at_0_K_eV": {"Br": -2.56, "Se": -2.95}, "in_equilibrium_with": ["the phases into which the crystal would decompose, in its place", "elemental Mg", "solid MgSe from the Materials Project", "solid MgBr₂ from the Materials Project"]}, "unpaired_electrons": {"+1": 0, "0": 1}}, "structure": {"cell": {"a": 6.189, "c": 12.314}, "sites": [["Mg", "8d", 0.2773, 0.25, 0.125], ["Te", "4a", 0, 0, 0], ["Se", "4b", 0, 0, 0.5]], "relaxed_in": "r²SCAN+rVV10", "starting_structure": "a calculated one from the Alexandria database"}, "ground_state": {"method": "r²SCAN+rVV10", "program": "our DFT code", "energy_above_hull_meV_per_atom": 22, "magnetic_order": "none"}, "notes_on_the_results": {"notes": ["Aligned by the mean electrostatic potential, HSE06's valence-band top lies 0.29 eV below r²SCAN+rVV10's, and its conduction-band bottom 0.01 eV below r²SCAN+rVV10's, whose gap is 2.98 eV with the supercell's settings. These values leave out spin–orbit coupling, which narrows the ground state's gap by 0.17 eV. Unless it is said below, a deep level stays put while those edges move, so its depth changes by that edge's shift.", "No negative state was found to be stable in the gap (though the crossing (0/−1) lies only 0.03 eV inside the conduction band).", "At a charge of +1, it has 4 Mg at 2.77 to 2.81 Å, where Se had 4 Mg at 2.58 Å. At a charge of 0, with one unpaired electron and 78% of the atoms' spin on two Mg, one Br, two Te and one Se, it has 4 Mg at 2.64 to 2.93 Å, where Se had 4 Mg at 2.58 Å, and lies 0.5 Å off the site.", "These energies put the crystal 22 meV per atom above its competing phases of other formulas, which is within the functional's error, so it is taken as level with them, which narrows the chemical potentials' range or fixes them.", "Br₂ is taken as no richer than at 1000 K and 1 bar, and all else is at 0 K. With the Fermi level less than 1.64 eV above the valence-band top its energy is below zero, so it would form until it had pushed the Fermi level back.", "Only the nearest neighbours are listed, so longer bonds may be left out. HSE06 often makes so wide a gap too narrow, by a few tenths of an eV or, in the widest, by over 2 eV, so levels may lie further from one edge or both than is given, and one just inside the true gap may be missed. The edges' error also passes into the formation energies of charged states, and of those with a shallow or localised carrier.", "The remaining notes are on the crystal's structure and ground state.", "An estimate puts this formula's other structure higher. It rests on a stored DFT result in our DFT code's r²SCAN, shifted by a fit to the scale of our DFT code's r²SCAN+rVV10. Only the shift depends on a structure that a learned potential relaxed."]}, "run_times": {"this_property": ["Our DFT code, r²SCAN single point, 2 runs (8 atoms): 7 s (36 k-points) and 9 s (144 k-points) on 4 vCPUs (AMD EPYC).", "Our DFT code, r²SCAN single point with band energies, 3 runs (8 atoms): from 10 s (36 k-points, bands at 9 k-points) to 12 s (36 k-points, bands at 49 k-points) on 4 vCPUs (AMD EPYC), summing to 33 s.", "Our DFT code, HSE06 single point with band energies (8 atoms, 3×3×3 k-mesh, bands at 2 k-points): 22 s on 16 vCPUs (AMD EPYC).", "Our DFT code, r²SCAN DFPT Γ-point phonons, permittivity and Born charges with their ground state (8 atoms, 36 k-points, further k-points of its own for the field's response): 87 s on 4 vCPUs (AMD EPYC).", "pydefect, finite-size charge corrections, 7 runs: 2 to 3 s each on 4 vCPUs (AMD EPYC), summing to 19 s.", "Its runs, timed or not, include those on the perfect crystal, and any on an element, but not those behind its hull of competing phases."]}}